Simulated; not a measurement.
{"formula": "Ge(SO4)2", "space_group": "C2/m", "property": "spin–orbit splittings at the band edges", "method": {"name": "r²SCAN with spin–orbit coupling", "program": "dft", "known_error": "In our tests on 11 semiconductors with no atom heavier than tellurium, r²SCAN's split-off energies were typically 5% under the measured ones (in Carrier and Wei, arXiv:cond-mat/0403409), while its gaps are usually too narrow, and its spin splittings have had only one test against measurement (Sakano et al., arXiv:1205.3005)."}, "notes": ["The bands, and so the gap, were made self-consistent with spin–orbit coupling, with no atom moved.", "The crystal has an inversion, which with time reversal keeps every level twofold, so no band's spins are split.", "Coordinates of k are in the reciprocal axes of the conventional cell.", "The remaining notes are on the crystal's structure and ground state.", "The gap in r²SCAN+rVV10 is typically 20 to 30% too narrow, by our tests."], "caution": "The crystal's structure or ground state is in some doubt; see the notes after the results.", "structure": {"cell": {"a": 9.197, "b": 6.678, "c": 4.444, "beta": 97.74}, "sites": [["Ge", "2a", 0, 0, 0], ["S", "4i", 0.1951, 0, 0.6543], ["O", "4i", 0.1628, 0, 0.3153], ["O", "4i", 0.3483, 0, 0.7441], ["O", "8j", 0.1105, 0.1731, 0.7811]], "relaxed_in": "r²SCAN+rVV10", "starting_structure": "a calculated one from the Alexandria database"}, "values": {"r²SCAN_gap_without_the_coupling_eV": 4.48, "r²SCAN_gap_with_the_coupling_eV": 4.48, "valence_top_at": "near k = (0.01, 0.26, −0.49)", "conduction_bottom_at": "Γ", "valence_spin_splitting_meV": 0, "valence_spin_splitting_coefficient_α_eV_Å": 0, "conduction_spin_splitting_meV": 0, "conduction_spin_splitting_coefficient_α_eV_Å": 0}, "ground_state": {"method": "r²SCAN+rVV10", "program": "dft", "energy_above_hull_meV_per_atom": 91, "magnetic_order": "none"}, "notes_on_the_results": {"notes": ["Without the coupling, the valence edge at the zone-boundary point k = (0, 0, 0.5) has three levels within 122 meV. With it, the second pair of levels there lies 69 meV lower than the first, and the third 123 meV lower. The closest fit to one threefold level has a split-off energy of 13 meV. That doesn't count as a value, since unrelated levels can fit so small an energy by chance.", "Without the coupling, the conduction edge isn't a threefold level that lies clear of the other bands, so it gets no split-off energy.", "The remaining notes are on the crystal's structure and ground state.", "Started from a learned potential's guess instead, DFT relaxes the crystal into another form, with space group C2/m and 12.98 Å³ per atom, which is 3 meV per atom lower.", "The crystal lies 91 meV per atom above another structure of this formula, one from our own calculations in space group P-3, whose strongest bonds, judged by their lengths, form layers."]}, "run_times": {"this_property": ["r²SCAN single point, 2 runs (11 atoms): 7 s (64 k-points) and 14 s (288 k-points) on 4 vCPUs (AMD EPYC).", "r²SCAN single point with band energies, 2 runs (11 atoms, 64 k-points): 7 s (bands at 19 k-points) and 12 s (bands at 132 k-points) on 4 vCPUs (AMD EPYC).", "r²SCAN+SOC single point with band energies (11 atoms, 64 k-points, with a search for the band edges over many further k-points): 9 s on 16 vCPUs (AMD EPYC).", "Together these used 5.1 vCPU-minutes."]}}